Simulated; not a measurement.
{"formula": "Ba4HfTi3O12", "space_group": "I4mm", "property": "band gap's change with temperature", "method": {"name": "the non-adiabatic theory of Allen, Heine and Cardona, with r²SCAN's electrons and harmonic phonons from displaced atoms in a supercell", "program": "VASP 6.6.1, with our DFT code for the Born charges and the electronic permittivity; phonopy 4.13.0 to test the phonons; and our own scripts for the force constants", "known_error": "In our tests on tetrahedral group IV, III–V and II–VI semiconductors, 12 slopes near 300 K were typically 12% off measurement, mostly too gentle, and 15 zero-point shifts 40% off (most against the values in Miglio et al., arXiv:2011.12765), mostly too large in size, but other crystals may err far more: in LiH the method missed nearly all of the gap's measured fall from 0 to 300 K."}, "notes": ["The values leave out spin–orbit coupling.", "The remaining notes are on the crystal's structure and ground state.", "The gap in r²SCAN is typically 20 to 30% too narrow, by our tests."], "values": {"slope_at_300_K_meV_per_K": null, "zero_point_shift_meV": null, "shift_at_300_K_meV": null}, "structure": {"cell": {"a": 8.061, "c": 8.185}, "sites": [["Ba", "8c", 0.2493, 0.2493, 0], ["Hf", "2a", 0, 0, 0.2527], ["Ti", "2a", 0, 0, 0.7507], ["Ti", "4b", 0, 0.5, 0.2377], ["O", "2a", 0, 0, 0.0001], ["O", "2a", 0, 0, 0.5129], ["O", "4b", 0, 0.5, 0.0154], ["O", "8d", 0.2496, 0, 0.7557], ["O", "8d", 0.2574, 0, 0.2584]], "relaxed_in": "r²SCAN", "starting_structure": "an ordered model of a disordered alloy, made by putting other elements into a structure from the Materials Project or the Crystallography Open Database and relaxing it with the learned potential PET-OMat"}, "ground_state": {"method": "r²SCAN", "program": "our DFT code", "energy_above_hull_meV_per_atom": 8, "band_gap_eV": 2.5, "band_gap_with_spin_orbit_eV": 2.5, "magnetic_order": "none"}, "notes_on_the_results": {"notes": ["No shift is given. In r²SCAN it has an imaginary phonon, of 24i meV, away from Γ, so there are no harmonic vibrations to average over. That phonon's wave vector is (0, 0, 1), in the reciprocal axes of the cell that is given. Anharmonicity, which is left out, may still hold a warm crystal in this structure."]}, "run_times": {"this_property": ["Our DFT code, r²SCAN single point (20 atoms, 4×4×4 k-mesh): 17 s on 4 vCPUs (AMD EPYC).", "Our DFT code, r²SCAN DFPT permittivity and Born charges with their ground state (20 atoms, 4×4×4 k-mesh, 4×4×4 k-mesh for the density and further k-points of its own for the field's response): 16 s on 16 vCPUs (AMD EPYC).", "The learned potential PET-OMAD, relaxation, and quasi-harmonic phonons in supercells (20-atom unit cell): 3.5 min on 4 vCPUs (AMD EPYC).", "The learned potential PET-MAD, relaxation, and quasi-harmonic phonons in supercells (20-atom unit cell): 6.5 min on 4 vCPUs (AMD EPYC)."]}}